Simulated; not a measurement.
{"formula": "Ga2S3", "space_group": "Cc", "property": "point defect", "of": {"defect": "Ga on S's site", "site": ["S", "4a", 0.202, 0.0894, 0.6343]}, "method": {"name": "r²SCAN supercell at one k-point, searched from several starting structures in PBEsol, corrected for its size, and set against HSE06's band edges", "program": "VASP 6.6.1, with our DFT code for the band edges and the permittivity, and pydefect 0.10.1 for the correction", "known_error": "This sort of defect wasn't checked systematically, but donors' levels deeper than 0.1 eV were 0.4 eV from measured ones on average, and anion vacancies' 0.6 eV; formation energies were 0.5 eV off for Schottky and Frenkel pairs, nearly all in halides, and a like calculation of neutral oxygen vacancies was 0.8 eV off."}, "notes": ["No charge more positive than +3 was calculated, though it may reach one, so a level may be missing, and the formation energy too high. Only the nearest neighbours are listed, so longer bonds may be left out. HSE06 often makes so wide a gap too narrow, by a few tenths of an eV or, in the widest, by over 2 eV, so levels may lie further from one edge or both than is given, and one just inside the true gap may be missed. The edges' error also passes into the formation energies of charged states, and of those with a shallow or localised carrier.", "The remaining notes are on the crystal's structure and ground state.", "The gap in r²SCAN is typically 20 to 30% too narrow, by our tests."], "values": {"host_band_gap_eV": 2.94, "stable_charges": [3, 1, 0, -1], "further_charges_may_be_stable": true, "transition_levels": [{"charges": "+3/+1", "above_valence_band_eV": 0.51, "below_conduction_band_eV": 2.43}, {"charges": "+1/0", "above_valence_band_eV": 1.65, "below_conduction_band_eV": 1.29}, {"charges": "0/-1", "above_valence_band_eV": 2.02, "below_conduction_band_eV": 0.93}], "formation_energy_with_fermi_level_at_valence_band_top_eV": {"+3": -0.54, "+2": 0.23, "+1": 0.49, "0": 2.14, "-1": 4.16, "-2": 7.38, "-3": 10.1}, "formation_energy_with_fermi_level_in_mid_gap_eV": 1.96, "growth_for_these_energies": {"favours_the_defect": "most", "chemical_potentials_from_elements_at_0_K_eV": {"Ga": -0.6, "S": -0.95}, "in_equilibrium_with": ["solid GaS from the Materials Project"]}, "opposite_growth": {"chemical_potentials_from_elements_at_0_K_eV": {"Ga": -2.03, "S": 0.0}, "in_equilibrium_with": ["elemental S"], "adds_to_formation_energy_eV": 2.38}, "unpaired_electrons": {"+3": 0, "+1": 0, "0": 1, "-1": 0}, "capture_of_a_carrier": {"charge_before": 0, "captures": "hole", "zero_phonon_line_eV": 1.65, "relaxation_energy_eV": 0.52, "mean_phonon_energy_meV": 23, "huang_rhys_factor": 22.5, "classical_barrier_to_nonradiative_capture_eV": 0.6, "emission_peak_if_radiative_eV": 1.13, "emission_width_at_300_K_eV": 0.4}}, "structure": {"cell": {"a": 11.254, "b": 6.459, "c": 7.059, "beta": 121.07}, "sites": [["Ga", "4a", 0, 0.0663, 0], ["Ga", "4a", 0.159, 0.4024, 0.4902], ["S", "4a", 0.0304, 0.4128, 0.1076], ["S", "4a", 0.202, 0.0894, 0.6343], ["S", "4a", 0.3631, 0.4129, 0.117]], "relaxed_in": "r²SCAN", "starting_structure": "a measured one from the Crystallography Open Database"}, "ground_state": {"method": "r²SCAN", "program": "our DFT code", "energy_above_hull_meV_per_atom": 0, "magnetic_order": "none"}, "notes_on_the_results": {"notes": ["Charges from +3 to −3 were calculated, in a supercell of 50 atoms whose images lie 9.7 Å apart. There, at one mean-value k-point, away from Γ, VASP relaxed 21 defect structures with PBEsol, and then, with r²SCAN, the best at each charge that the defect held. A relaxation stops, often at its first step in the second functional, once it is predicted to gain under 4 meV more in the first or 8 meV in the second, and that gain is counted. One that runs out of steps may have up to 50 meV left. The size correction (after Kumagai and Oba) uses a static permittivity of 7.8 to 11.7 by axis. Of three sites it is on the one that is lowest at a charge of −3, by 0.14 and 0.22 eV in PBEsol. Its other charges were started only there, and on another site its levels may differ.", "Aligned by the mean electrostatic potential, HSE06's valence-band top lies 0.42 eV below r²SCAN's, and its conduction-band bottom 0.20 eV above r²SCAN's, whose gap is 2.33 eV with the supercell's settings. Unless it is said below, a deep level stays put while those edges move, so its depth changes by that edge's shift.", "The level (+3/+1) takes more than one electron at once (negative U), and there the charge +2 lies 0.25 eV higher.", "At a charge of −1, it has 2 Ga at 2.52 to 2.55 Å and 2 S at 3.02 to 3.06 Å, where S had 2 Ga at 2.20 Å, and lies 0.8 Å off the site. At a charge of 0, with one unpaired electron and 44% of the atoms' spin on one Ga, it has 2 Ga at 2.46 to 2.50 Å and 1 S at 2.62 Å, where S had 2 Ga at 2.20 Å, and lies 0.9 Å off the site. At a charge of +1, it has 1 S at 2.43 Å and 2 Ga at 2.44 to 2.49 Å, where S had 2 Ga at 2.20 Å, and lies 1.1 Å off the site. At a charge of +3, it has 3 S at 2.38 to 2.62 Å and 1 Ga at 2.67 Å, where S had 2 Ga at 2.20 Å, and lies 1.5 Å off the site, and one Ga atom has moved 1.5 Å away from the defect's site.", "At a charge of −3 it or the atoms near it can rearrange, but the best such structure that was found misses being stable by 0.05 eV where it comes nearest: it has 2 Ga at 2.48 Å and 1 S at 2.50 Å, where S had 2 Ga at 2.20 Å, and lies 0.8 Å off the site, and one S atom has moved 1.0 Å towards the defect's site.", "At a charge of 0 the defect can capture a hole from the valence-band top, which frees 1.65 eV. The atoms then move, by 4.2 amu^½ Å in mass-weighted distance, and give 0.52 eV to phonons, so the emission peaks at 1.13 eV. Of that relaxation, 0.12 eV is the correction for the cell's size, mostly for the ions' polarisation beyond it. The motion and its forces are only those within the cell. By the forces that set off that motion, the phonons' mean energy is 23 meV, and so the Huang–Rhys factor is 22. That makes the band 0.26 eV wide at half its height in the cold, and 0.40 eV at 300 K. The two states' parabolas cross 0.60 eV up, which is the classical barrier to capture without light. Any error in HSE06's gap passes into these energies. Stiff modes rule the phonons' mean energy, so the Huang–Rhys factor is a lower bound. In our tests in GaN, this method's emission peaks were 0.15 to 0.9 eV too low.", "With the Fermi level less than 0.18 eV above the valence-band top its energy is below zero, so it would form until it had pushed the Fermi level back."]}, "run_times": {"this_property": ["Our DFT code, r²SCAN single point (10 atoms, 48 k-points): 10 s on 4 vCPUs (AMD EPYC).", "Our DFT code, HSE06 single point with band energies (10 atoms, 48 k-points, bands at 3 k-points): 65 s on 16 vCPUs (AMD EPYC).", "Our DFT code, r²SCAN single point with band energies (10 atoms, 100 k-points, bands at 4 k-points): 10 s on 4 vCPUs (AMD EPYC).", "Our DFT code, r²SCAN DFPT Γ-point phonons, permittivity and Born charges with their ground state (10 atoms, 72 k-points, further k-points of its own for the field's response): 42 s on 16 vCPUs (AMD EPYC).", "pydefect, finite-size charge corrections, 26 runs: 2 to 4 s each on 4 vCPUs, summing to 71 s.", "Its runs, timed or not, include those on the perfect crystal, and any on an element, but not those behind its hull of competing phases."]}}